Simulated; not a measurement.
{"formula": "Rb3Y3NpTe8", "space_group": "R-3m", "property": "Bader charges", "method": {"name": "r²SCAN+rVV10, with Bader's analysis of the density", "program": "our DFT code", "known_error": "In our tests on over 100 crystals, our DFT code's and VASP's mean charges of an element differed by 0.01 e in the median, and by about 0.3 e at most, in perchlorates, where our DFT code's match a calculation with all the electrons."}, "notes": ["Sites are numbered by element in the order of the structure's list, and are given only where an element's atoms differ by 0.05 e or more.", "A Bader charge is not an oxidation state: in a salt it's usually smaller, and in an alloy it also counts how the atoms share the space.", "Our own script averages the atoms' charges, and gives any maximum of the density on a bond between two like atoms of a non-metal or metalloid to those atoms.", "The values leave out spin–orbit coupling.", "The remaining notes are on the crystal's structure and ground state.", "A partly filled 5f shell has several states in r²SCAN, and a calculation can end in one that is up to 0.1 eV per atom above the lowest, with another gap and another ranking of the magnetic orders.", "The ground state's moments on neptunium are the spins alone, without the orbital moments that spin–orbit coupling brings. The real moments on neptunium, and their order, may be quite different, or they may vanish.", "With moments on an open 5f shell, the gap in r²SCAN+rVV10 was typically one to two thirds of HSE06's in our tests, both without spin–orbit coupling, which may narrow them.", "r²SCAN+rVV10 can choose the wrong magnetic order, or give one to a crystal that really has none."], "caution": "The crystal's structure or ground state is in some doubt; see the notes after the results.", "values": {"mean_charges_e": {"Rb": 0.79, "Y": 1.88, "Np": 1.74, "Te": -1.22}, "charges_of_unlike_sites_e": {"Te1": -1.32, "Te2": -1.18}, "mean_basin_volumes_Å3": {"Rb": 30.2, "Y": 16.5, "Np": 22.4, "Te": 50.2}}, "structure": {"cell": {"a": 8.841, "c": 25.82}, "sites": [["Rb", "9d", 0.5, 0, 0.5], ["Y", "9e", 0.5, 0, 0], ["Np", "3a", 0, 0, 0], ["Te", "6c", 0, 0, 0.2662], ["Te", "18h", 0.1663, 0.8337, 0.0672]], "relaxed_in": "r²SCAN+rVV10", "starting_structure": "a calculated one from the Alexandria database"}, "ground_state": {"method": "r²SCAN+rVV10", "program": "our DFT code", "energy_above_hull_meV_per_atom": 47, "magnetic_order": "ferromagnetic", "kind_of_order_is_decided_in_this_method": false}, "notes_on_the_results": {"notes": ["The basins leave out 3% of the cell, where the density is under 0.001 electrons per bohr³.", "The remaining notes are on the crystal's structure and ground state.", "The magnetic order is undecided, since the lowest states are too close to rank with confidence.", "The magnetic order is in doubt, since the runs that ranked the orders may have filled the orbitals differently."]}, "run_times": {"this_property": ["Our DFT code, r²SCAN+rVV10 single point with Bader charges (15 atoms, 108 k-points, spin-polarised): 92 s on 16 vCPUs (Intel Xeon)."]}}